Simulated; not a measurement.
{"formula": "Na3NpCl6", "space_group": "R-3", "property": "refractive index and optical absorption", "method": {"name": "r²SCAN+rVV10 by independent particles, moved to HSE06's gap, without excitons, local fields, phonons or spin–orbit coupling", "program": "dft", "known_error": "We have no test on magnets, and in our tests on 54 other crystals with direct gaps over 1.2 eV, it missed the refractive index measured below the gap by 3% on average."}, "notes": ["Spin–orbit coupling, which is left out, splits a partly filled f shell, and may change the gap and this spectrum markedly.", "The onsets share the error of HSE06's gap. We have no test on such magnets, and in our tests on four magnetic dioxides of actinides HSE06 missed the measured gap by 0.3 eV on average.", "The remaining notes are on the crystal's structure and ground state.", "A partly filled 5f shell has several states in r²SCAN, and a calculation can end in one that is up to 0.1 eV per atom above the lowest, with another gap and another ranking of the magnetic orders.", "The ground state's moments on neptunium are the spins alone, without the orbital moments that spin–orbit coupling brings. The real moments on neptunium, and their order, may be quite different, or they may vanish.", "r²SCAN puts the filled 5f levels of neptunium too high and the empty ones too low, so the real gap may be much wider than r²SCAN's, as it was by 1.5 to 2 eV in our tests of three dioxides.", "r²SCAN+rVV10 can choose the wrong magnetic order, or give one to a crystal that really has none."], "caution": "Some of these results are doubtful; see the notes after them.", "values": {"refractive_index_at_long_wavelengths": 1.62, "electronic_permittivity": 2.62, "refractive_index_at_589_nm": 1.64, "refractive_index_at_589_nm_by_polarisation": {"across c": 1.62, "along c": 1.67}, "birefringence_at_long_wavelengths": 0.044, "birefringence_at_589_nm": 0.05, "abbe_number": 44, "onset_of_direct_absorption_at_1_per_μm_eV": 5.07, "onset_above_band_gap_eV": 1.22, "onset_of_direct_absorption_at_10_per_μm_eV": 5.13, "direct_absorption_at_589_nm_per_μm": 0, "efficiency_of_an_ideal_solar_cell_0.5_μm_thick_by_direct_absorption_percent": 0.0}, "structure": {"cell": {"a": 6.903, "c": 19.659}, "sites": [["Na", "3a", 0, 0, 0], ["Na", "6c", 0, 0, 0.3107], ["Np", "3b", 0, 0, 0.5], ["Cl", "18f", 0.0178, 0.3162, 0.5886]], "relaxed_in": "r²SCAN+rVV10", "starting_structure": "a calculated one from the Alexandria database"}, "ground_state": {"method": "r²SCAN+rVV10", "program": "dft", "energy_above_hull_meV_per_atom": 60, "magnetic_order": "ferromagnetic", "kind_of_order_is_decided_in_this_method": false}, "notes_on_the_results": {"notes": ["Every transition is moved up by 1.93 eV, which makes the least direct gap 3.85 eV, as in HSE06. That is also its band gap.", "The transition across r²SCAN+rVV10's least direct gap, at Γ, is forbidden or nearly so: its Kane energy 2|p|²/m is under 0.01 eV. No transition at that point up to 3.0 eV higher has a mean Kane energy of 1 eV.", "Direct absorption that is under 1 per μm, but can still matter in a thick piece, begins at the least direct gap of 3.85 eV.", "Some polarisation reaches 1 per μm at 4.05 eV, but from 4.09 to 5.05 eV none does, and only at 5.21 eV do they all. By axis, it is first reached at 5.21 eV across c and 4.05 eV along c. In between, the strongest absorption falls back to 0.00 per μm, at 4.48 eV.", "Up to 11 eV, the mean ε₂, smoothed by 0.1 eV, has peaks of 1.4 at 5.5 eV, 0.47 at 7.1 eV and 3.2 at 8.7 eV.", "The shift exceeds the gap that it corrects, so the strength of the absorption near the edge is uncertain. Where that absorption is strong, the index is uncertain too, even at long wavelengths. In a magnet one shift for all transitions is crude, and those within an ion's own shell, which colour many such crystals, are missing. With Np, spin–orbit coupling could lower the edge by anything from almost nothing to about 1.2 eV, and no value from this spectrum is corrected for that. If p, d or f levels of Np form a band edge, spin–orbit coupling mixes them, which can brighten a weak or forbidden transition, though not one that parity forbids, and can shrink the spread between polarisations. r²SCAN+rVV10 misplaces the f levels of Np, so the transitions from or to them are unreliable.", "A weaker band lies below the main absorption, and the onset at 1 per μm may be either's.", "The remaining notes are on the crystal's structure and ground state.", "The magnetic order is undecided, since the lowest states are too close to rank with confidence."]}, "run_times": {"this_property": ["HSE06 single point with band energies, 2 runs (10 atoms, 3×3×3 k-mesh, bands at 3 k-points, spin-polarised): 2.1 to 2.8 min each on 16 vCPUs (Intel Xeon).", "PBEsol+U single point, 2 runs (10 atoms, 16 k-points, spin-polarised): 9 to 36 s each on 4 vCPUs (Intel Xeon).", "PBEsol+U search for the lowest filling of the orbitals (10 atoms, 16 k-points, spin-polarised, light settings): 24 s on 4 vCPUs (Intel Xeon).", "r²SCAN+rVV10 single point with independent-particle optics, 2 runs (10 atoms, 200 k-points, spin-polarised): 57 s (1 k-point for the optics, 31 empty bands) and 4.7 min (61 empty bands, k·p interpolation between the k-points) on 16 vCPUs (Intel Xeon).", "Together these used 2.9 vCPU-hours."]}}